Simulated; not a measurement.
{"subject": "A step of wet etching: the Ge–O bond of GeCl₃–OGeH₃, attacked in water by HCl, with 3 further water molecules", "context": "The cluster is a free molecule that stands for one site of GeO₂, with no lattice to hold it. The etchant is met in hydrochloric acid and the SC-2 clean. Clusters and etchants are crossed systematically, so this needn't be a workable etch, and one step's rate isn't a film's etch rate.", "cluster_smiles": "[Cl][Ge:1]([Cl])([Cl])[O:2][GeH3]", "etchant_smiles": "[ClH:3]", "numbered_atoms": "1 is the centre, 2 leaves it, and 3 or an atom like it attacks. Protons on N, O, S and halogens are free to move, so the names are of the starting forms.", "total_charge": 0, "method": {"search": "A learned potential (OrbMol-v2), with a correction for the solvent that we fitted to DFT, searched at random for the complexes, intermediates and saddles, with protons passing directly or by way of the other molecules. It kept only paths on which the named etchant breaks the named bond, though a water may bind the centre too, and which leave the cluster's other bonds whole. So an attack by another of the molecules, on another bond or on a capping group may be faster. Most of that search ran on a quicker network that we taught to copy the potential, which then refined the lowest. All structures are closed shells, so no path by way of radicals, or of the solid's own electrons and holes, was searched.", "structures_and_vibrations": "B3LYP-D4 in PySCF, in a C-PCM continuum of water with SMD's radii (but at least 2 Å for metals), then converged the lowest candidates, followed each saddle downhill to both its ends by relaxations in short steps, and gave the vibrations, by differences of its forces. Its basis is def2-SVP on H to F, and def2-TZVP on heavier atoms without the main groups' f functions, with diffuse functions on N, chalcogens and halogens. Every structure, vibration and energy here is from DFT or beyond. ", "energies": "Final energies are single points by PySCF, in the def2-TZVPD basis with density fitting, in SMD's continuum of water at 25 °C, with SMD18's radii for Br and I and at least 2 Å for each metal. Elements past Kr have def2's scalar-relativistic core potentials, and there is no other relativity, no spin–orbit coupling and no counterpoise correction. The second continuum is C-PCM, with 1.2 times the van der Waals radii (1.32 Å for H, and at least 2.4 Å for metals) and no surface tensions. The values in a vacuum are on the same structures. There most ions with two or more negative charges don't bind their last electrons, which only the basis holds in. CCSD(T) is a composite estimate of its basis limit in a vacuum, with ωB97M-V's solvation energy added: Hartree–Fock in quadruple zeta, MP2's correlation extrapolated from triple and quadruple zeta (both by PySCF), and Psi4's DLPNO-CCSD(T) less its local MP2 in triple zeta, with its normal cut-offs, but for a tight one on pairs and looser ones on triples. The bases are jun-cc-pV(n+d)Z for H, B to F and Al to Cl, cc-pwCVnZ for the d block, and aug-cc-pwCVnZ less its highest diffuse shell for the heavier p block, with core potentials from Cu on. The d block's outer cores and the heavier p block's d shells are correlated, and other cores are frozen. On 14 small reactions of ours, the local approximation was 0.014 eV (0.6% of their mean size) from canonical CCSD(T) on average, and at most 0.04 eV (3%), and bound every complex a little too weakly.", "charges_and_bond_orders": "Charges, Wiberg's bond orders (both in intrinsic atomic orbitals) and frontier levels are ωB97M-V's in SMD. Atoms are numbered by their lines in that point's own structure, and angles are in degrees.", "free_energies": "A free energy adds to each method's energy the zero-point and thermal terms of a rigid rotor and harmonic oscillator, with Grimme's free-rotor entropy for soft modes, at 1 mol/L. Each state is the lowest arrangement that was found for it, with no symmetry number or entropy of conformers, so values are for one bond. Changes of conformer and of hydrogen bonds, the moves of protons away from an intermediate's centre or within the reactants' and products' complexes, and a metal's uptake of water are all taken to be fast.", "barriers_and_rates": "The barrier is the largest rise in free energy along the path, from the separate reactants, their complex, or any intermediate that is reached before that rise's top. B3LYP-D4, with estimated thermal terms, judges which minima off the path are so reached. But where such a minimum seemed deep enough to raise the barrier, and its way in lay within about 30 kJ/mol of that top, ωB97M-V at 25 °C settles it for all methods. Every method's barrier is along the path that is lowest by ωB97M-V, which needn't be its own lowest. Rates are Eyring's, with no tunnelling or recrossing. The continuum is that of pure water at 25 °C at every temperature, which is a rough stand-in for a hot or concentrated bath, and its own entropy is counted in the energy. Bringing molecules together costs a gas's entropy here, so a barrier from the separate reactants probably grows too fast with temperature, by roughly 15 kJ/mol in 100 K, and these rates give no reliable activation energy."}, "known_errors": "These calculations missed their check against measurements, in every method. On 31 measured rates of molecules in water, ωB97M-V's barriers are 13 kJ/mol (17%) off on average, which is over a hundredfold in rate. It orders 49 of 53 clearly different pairs of molecules' rates rightly, but its differences are about as far off as the measured ones are large. Against 19 etch rates of Si, Ge and their compounds, each taken as one site's barrier, it's 27 kJ/mol (30%) off, and orders only 16 of 21 clear pairs rightly, so it doesn't predict selectivities. Its 22 activation energies are 30 kJ/mol (51%) too low on average. No molecule tested an oxidation, fluoride's attack on Si, or any bond of Si or Ge but Si–O, and nothing tested HfO₂, ZrO₂, a low-k film or any III–V compound but AlN. In our own tests, three new searches in place of the one, with an earlier and less thorough way of following them up, moved 102 barriers by 4 kJ/mol (6%) on average, 13 of them by over 10, and by at most 26. Converging and vibrating the structures again in a triple-zeta basis on every atom moved 21 smaller cases' barriers by 1.2 kJ/mol (1.4%) on average, and by at most 4. The forces leave out the grid's response. Adding it, on a finer grid, moved 34 structures' free energies by 0.3 kJ/mol on average (0.4% of a typical barrier), and by at most 3.", "separate_reactants": {"about": "The zero of every level is the cluster alone at 1 mol/L, and the etchant together with its waters at 1 mol/L, each in the continuum. That leaves out the coming together of Cl⁻ and H₃O⁺ from a dilute bath, whose free energy is +22 kJ/mol by ωB97M-V at 1 mol/L, from three waters round each.", "cluster": {"centre": "Ge2", "centre's_charge": 1.26, "centre's_neighbours": [{"atoms": "Ge2–O5", "group": "O(Ge), which leaves", "length_ang": 1.733, "bond_order": 0.86, "charge": -0.91, "hydrogen_bonds_accepted": 0}, {"atoms": "Ge2–Cl1", "group": "Cl", "length_ang": 2.152, "bond_order": 0.88, "charge": -0.29, "hydrogen_bonds_accepted": 0, "angle_from_the_leaving_atom": 108}, {"atoms": "Ge2–Cl3", "group": "Cl", "length_ang": 2.159, "bond_order": 0.86, "charge": -0.3, "hydrogen_bonds_accepted": 0, "angle_from_the_leaving_atom": 112}, {"atoms": "Ge2–Cl4", "group": "Cl", "length_ang": 2.159, "bond_order": 0.86, "charge": -0.3, "hydrogen_bonds_accepted": 0, "angle_from_the_leaving_atom": 112}], "highest_filled_eV": -11.181, "lowest_empty_eV": -0.117}, "etchant_with_its_waters": {"molecules": "Cl⁻ + H₃O⁺ + 2 H₂O", "highest_filled_eV": -9.665}}, "mechanism": "associative: the centre takes a new group, and the bond breaks afterwards", "lowest_path_found": [{"point": "the reactants' complex", "molecules": "Ge₂H₃OCl₃ + Cl⁻ + H₃O⁺ + 2 H₂O", "free_energy_at_25_C_kJ_per_mol": {"ωB97M-V": 28.4, "PBE0-D3(BJ)": 26.2, "r²SCAN-D4": 29.0, "LC-ωPBE-D3(BJ)": 27.5, "ωB97M-V in C-PCM": 30.3}, "energy_without_thermal_terms_by_ωB97M-V_kJ_per_mol": -26.9, "centre": "Ge2", "centre's_charge": 1.25, "centre's_neighbours": [{"atoms": "Ge2–O5", "group": "O(Ge), which leaves", "length_ang": 1.749, "bond_order": 0.81, "charge": -0.88, "hydrogen_bonds_accepted": 1}, {"atoms": "Ge2–Cl1", "group": "Cl", "length_ang": 2.151, "bond_order": 0.88, "charge": -0.29, "hydrogen_bonds_accepted": 0, "angle_from_the_leaving_atom": 110}, {"atoms": "Ge2–Cl3", "group": "Cl", "length_ang": 2.153, "bond_order": 0.88, "charge": -0.28, "hydrogen_bonds_accepted": 0, "angle_from_the_leaving_atom": 111}, {"atoms": "Ge2–Cl4", "group": "Cl", "length_ang": 2.146, "bond_order": 0.9, "charge": -0.28, "hydrogen_bonds_accepted": 0, "angle_from_the_leaving_atom": 109}]}, {"point": "saddle 1", "what": "Between the two ends of its descents, Ge2–Cl7 forms.", "unstable_mode_per_cm": "91i", "that_mode_mostly_changes": ["Ge2–Cl7"], "free_energy_at_25_C_kJ_per_mol": {"ωB97M-V": 41.4, "PBE0-D3(BJ)": 45.2, "r²SCAN-D4": 46.1, "LC-ωPBE-D3(BJ)": 45.6, "ωB97M-V in C-PCM": 44.1}, "energy_without_thermal_terms_by_ωB97M-V_kJ_per_mol": -17.8, "centre": "Ge2", "centre's_charge": 1.2, "centre's_neighbours": [{"atoms": "Ge2–O5", "group": "O(Ge), which leaves", "length_ang": 1.756, "bond_order": 0.8, "charge": -0.89, "hydrogen_bonds_accepted": 1}, {"atoms": "Ge2–Cl1", "group": "Cl", "length_ang": 2.168, "bond_order": 0.86, "charge": -0.29, "hydrogen_bonds_accepted": 0, "angle_from_the_leaving_atom": 120}, {"atoms": "Ge2–Cl3", "group": "Cl", "length_ang": 2.17, "bond_order": 0.86, "charge": -0.29, "hydrogen_bonds_accepted": 0, "angle_from_the_leaving_atom": 118}, {"atoms": "Ge2–Cl4", "group": "Cl", "length_ang": 2.223, "bond_order": 0.76, "charge": -0.39, "hydrogen_bonds_accepted": 0, "angle_from_the_leaving_atom": 98}, {"atoms": "Ge2–Cl7", "group": "Cl", "length_ang": 2.898, "bond_order": 0.21, "charge": -0.67, "hydrogen_bonds_accepted": 1, "angle_from_the_leaving_atom": 81}]}, {"point": "intermediate 1", "what": "an adduct", "molecules": "Ge₂H₃OCl₄⁻ + H₃O⁺ + 2 H₂O", "free_energy_at_25_C_kJ_per_mol": {"ωB97M-V": 35.4, "PBE0-D3(BJ)": 36.7, "r²SCAN-D4": 37.3, "LC-ωPBE-D3(BJ)": 40.3, "ωB97M-V in C-PCM": 42.5}, "energy_without_thermal_terms_by_ωB97M-V_kJ_per_mol": -26.8, "centre": "Ge2", "centre's_charge": 1.15, "centre's_neighbours": [{"atoms": "Ge2–O5", "group": "O(Ge), which leaves", "length_ang": 1.795, "bond_order": 0.72, "charge": -0.88, "hydrogen_bonds_accepted": 1}, {"atoms": "Ge2–Cl1", "group": "Cl", "length_ang": 2.196, "bond_order": 0.82, "charge": -0.33, "hydrogen_bonds_accepted": 0, "angle_from_the_leaving_atom": 119}, {"atoms": "Ge2–Cl3", "group": "Cl", "length_ang": 2.344, "bond_order": 0.61, "charge": -0.46, "hydrogen_bonds_accepted": 1, "angle_from_the_leaving_atom": 89}, {"atoms": "Ge2–Cl4", "group": "Cl", "length_ang": 2.209, "bond_order": 0.81, "charge": -0.33, "hydrogen_bonds_accepted": 0, "angle_from_the_leaving_atom": 124}, {"atoms": "Ge2–Cl7", "group": "Cl", "length_ang": 2.382, "bond_order": 0.56, "charge": -0.48, "hydrogen_bonds_accepted": 1, "angle_from_the_leaving_atom": 89}]}, {"point": "saddle 2", "what": "Between the two ends of its descents, H14 moves from O8 to O5.", "unstable_mode_per_cm": "548i", "that_mode_mostly_changes": ["O5–H14", "O8–H14"], "free_energy_at_25_C_kJ_per_mol": {"ωB97M-V": 41.7, "PBE0-D3(BJ)": 43.1, "r²SCAN-D4": 40.4, "LC-ωPBE-D3(BJ)": 44.6, "ωB97M-V in C-PCM": 46.9}, "energy_without_thermal_terms_by_ωB97M-V_kJ_per_mol": -12.9, "centre": "Ge2", "centre's_charge": 1.1, "centre's_neighbours": [{"atoms": "Ge2–O5", "group": "O(Ge), which leaves", "length_ang": 1.929, "bond_order": 0.51, "charge": -0.83, "hydrogen_bonds_accepted": 2}, {"atoms": "Ge2–Cl1", "group": "Cl", "length_ang": 2.205, "bond_order": 0.8, "charge": -0.34, "hydrogen_bonds_accepted": 0, "angle_from_the_leaving_atom": 88}, {"atoms": "Ge2–Cl3", "group": "Cl", "length_ang": 2.313, "bond_order": 0.66, "charge": -0.45, "hydrogen_bonds_accepted": 0, "angle_from_the_leaving_atom": 179}, {"atoms": "Ge2–Cl4", "group": "Cl", "length_ang": 2.214, "bond_order": 0.79, "charge": -0.34, "hydrogen_bonds_accepted": 0, "angle_from_the_leaving_atom": 89}, {"atoms": "Ge2–Cl7", "group": "Cl", "length_ang": 2.213, "bond_order": 0.79, "charge": -0.34, "hydrogen_bonds_accepted": 0, "angle_from_the_leaving_atom": 90}], "other_changing_bonds": [{"atoms": "O5–H14", "length_ang": 1.243, "bond_order": 0.39}, {"atoms": "O8–H14", "length_ang": 1.181, "bond_order": 0.45}]}, {"point": "intermediate 2", "what": "an adduct", "molecules": "Ge₂H₄OCl₄ + 3 H₂O", "free_energy_at_25_C_kJ_per_mol": {"ωB97M-V": 38.9, "PBE0-D3(BJ)": 45.4, "r²SCAN-D4": 46.6, "LC-ωPBE-D3(BJ)": 44.1, "ωB97M-V in C-PCM": 41.7}, "energy_without_thermal_terms_by_ωB97M-V_kJ_per_mol": -21.0, "centre": "Ge2", "centre's_charge": 1.09, "centre's_neighbours": [{"atoms": "Ge2–O5", "group": "OH(Ge), which leaves", "length_ang": 2.013, "bond_order": 0.42, "charge": -0.78, "hydrogen_bonds_accepted": 1}, {"atoms": "Ge2–Cl1", "group": "Cl", "length_ang": 2.198, "bond_order": 0.81, "charge": -0.32, "hydrogen_bonds_accepted": 0, "angle_from_the_leaving_atom": 86}, {"atoms": "Ge2–Cl3", "group": "Cl", "length_ang": 2.284, "bond_order": 0.69, "charge": -0.42, "hydrogen_bonds_accepted": 0, "angle_from_the_leaving_atom": 179}, {"atoms": "Ge2–Cl4", "group": "Cl", "length_ang": 2.19, "bond_order": 0.83, "charge": -0.32, "hydrogen_bonds_accepted": 0, "angle_from_the_leaving_atom": 87}, {"atoms": "Ge2–Cl7", "group": "Cl", "length_ang": 2.197, "bond_order": 0.82, "charge": -0.32, "hydrogen_bonds_accepted": 0, "angle_from_the_leaving_atom": 88}]}, {"point": "saddle 3", "what": "Between the two ends of its descents, Ge2–O5 breaks.", "unstable_mode_per_cm": "32i", "that_mode_mostly_changes": ["Ge2–O5"], "free_energy_at_25_C_kJ_per_mol": {"ωB97M-V": 52.2, "PBE0-D3(BJ)": 59.1, "r²SCAN-D4": 62.8, "LC-ωPBE-D3(BJ)": 55.8, "ωB97M-V in C-PCM": 47.0}, "energy_without_thermal_terms_by_ωB97M-V_kJ_per_mol": -4.4, "centre": "Ge2", "centre's_charge": 1.06, "centre's_neighbours": [{"atoms": "Ge2–O5", "group": "OH(Ge), which leaves", "length_ang": 2.805, "bond_order": 0.08, "charge": -0.83, "hydrogen_bonds_accepted": 1}, {"atoms": "Ge2–Cl1", "group": "Cl", "length_ang": 2.144, "bond_order": 0.9, "charge": -0.26, "hydrogen_bonds_accepted": 0, "angle_from_the_leaving_atom": 77}, {"atoms": "Ge2–Cl3", "group": "Cl", "length_ang": 2.178, "bond_order": 0.84, "charge": -0.32, "hydrogen_bonds_accepted": 0, "angle_from_the_leaving_atom": 178}, {"atoms": "Ge2–Cl4", "group": "Cl", "length_ang": 2.147, "bond_order": 0.89, "charge": -0.26, "hydrogen_bonds_accepted": 0, "angle_from_the_leaving_atom": 78}, {"atoms": "Ge2–Cl7", "group": "Cl", "length_ang": 2.149, "bond_order": 0.89, "charge": -0.26, "hydrogen_bonds_accepted": 0, "angle_from_the_leaving_atom": 75}]}, {"point": "the products' complex", "molecules": "GeHOCl₄⁻ + GeH₅O⁺ + 2 H₂O", "free_energy_at_25_C_kJ_per_mol": {"ωB97M-V": 29.5, "PBE0-D3(BJ)": 31.7, "r²SCAN-D4": 32.6, "LC-ωPBE-D3(BJ)": 34.6, "ωB97M-V in C-PCM": 31.7}, "energy_without_thermal_terms_by_ωB97M-V_kJ_per_mol": -28.0, "centre": "Ge2", "centre's_charge": 1.16, "centre's_neighbours": [{"atoms": "Ge2–O5", "group": "OH₂(Ge), which leaves", "length_ang": 4.392, "bond_order": 0, "charge": -0.7, "hydrogen_bonds_accepted": 0}, {"atoms": "Ge2–Cl1", "group": "Cl", "length_ang": 2.204, "bond_order": 0.8, "charge": -0.33, "hydrogen_bonds_accepted": 0}, {"atoms": "Ge2–Cl3", "group": "Cl", "length_ang": 2.198, "bond_order": 0.81, "charge": -0.34, "hydrogen_bonds_accepted": 0}, {"atoms": "Ge2–Cl4", "group": "Cl", "length_ang": 2.422, "bond_order": 0.53, "charge": -0.5, "hydrogen_bonds_accepted": 1}, {"atoms": "Ge2–Cl7", "group": "Cl", "length_ang": 2.283, "bond_order": 0.68, "charge": -0.45, "hydrogen_bonds_accepted": 0}, {"atoms": "Ge2–O9", "group": "OH", "length_ang": 1.808, "bond_order": 0.72, "charge": -0.81, "hydrogen_bonds_accepted": 1}]}], "barrier": {"at_25_C_kJ_per_mol": {"ωB97M-V": 52.2, "PBE0-D3(BJ)": 59.1, "r²SCAN-D4": 62.8, "LC-ωPBE-D3(BJ)": 55.8, "ωB97M-V in C-PCM": 47.0}, "range_over_the_methods_kJ_per_mol": 15.8, "that_range_as_percent_of_ωB97M-V's_barrier": 30, "by_ωB97M-V_it_runs": "from the separate reactants to saddle 3", "its_parts_by_ωB97M-V_kJ_per_mol": {"energy_in_a_vacuum": -88.3, "the_continuum": 83.8, "zero_point_energy": 5.3, "thermal_enthalpy": 4.9, "minus_T_times_entropy": 46.3}, "the_same_rise_by_the_structures'_B3LYP-D4_kJ_per_mol": 55.0}, "rates": [{"celsius": 25, "barrier_by_ωB97M-V_kJ_per_mol": 52.2, "log10_of_the_rate_per_second_with_1_mol_per_L_of_etchant_with_its_parts_together": {"ωB97M-V": 3.7, "PBE0-D3(BJ)": 2.4, "r²SCAN-D4": 1.8, "LC-ωPBE-D3(BJ)": 3.0, "ωB97M-V in C-PCM": 4.6}}, {"celsius": 80, "barrier_by_ωB97M-V_kJ_per_mol": 61.5, "log10_of_the_rate_per_second_with_1_mol_per_L_of_etchant_with_its_parts_together": {"ωB97M-V": 3.8, "PBE0-D3(BJ)": 2.8, "r²SCAN-D4": 2.2, "LC-ωPBE-D3(BJ)": 3.2, "ωB97M-V in C-PCM": 4.4}}], "another_path": {"mechanism": "associative: the centre takes a new group, and the bond breaks afterwards", "points": ["the reactants' complex", "saddle 1", "intermediate 1", {"point": "saddle 4", "what": "Between the two ends of its descents, Ge2–O10 forms and H15 moves from O8 to O5.", "unstable_mode_per_cm": "37i", "that_mode_mostly_changes": ["Ge2–O10"], "free_energy_at_25_C_kJ_per_mol": {"ωB97M-V": 54.6, "PBE0-D3(BJ)": 59.0, "r²SCAN-D4": 55.2, "LC-ωPBE-D3(BJ)": 60.9, "ωB97M-V in C-PCM": 52.1}, "energy_without_thermal_terms_by_ωB97M-V_kJ_per_mol": -3.5, "centre": "Ge2", "centre's_charge": 1.13, "centre's_neighbours": [{"atoms": "Ge2–O5", "group": "O(Ge), which leaves", "length_ang": 1.823, "bond_order": 0.68, "charge": -0.87, "hydrogen_bonds_accepted": 1}, {"atoms": "Ge2–Cl1", "group": "Cl", "length_ang": 2.324, "bond_order": 0.63, "charge": -0.44, "hydrogen_bonds_accepted": 0, "angle_from_the_leaving_atom": 90}, {"atoms": "Ge2–Cl3", "group": "Cl", "length_ang": 2.257, "bond_order": 0.75, "charge": -0.37, "hydrogen_bonds_accepted": 0, "angle_from_the_leaving_atom": 147}, {"atoms": "Ge2–Cl4", "group": "Cl", "length_ang": 2.21, "bond_order": 0.78, "charge": -0.37, "hydrogen_bonds_accepted": 0, "angle_from_the_leaving_atom": 107}, {"atoms": "Ge2–Cl7", "group": "Cl", "length_ang": 2.311, "bond_order": 0.66, "charge": -0.45, "hydrogen_bonds_accepted": 0, "angle_from_the_leaving_atom": 87}, {"atoms": "Ge2–O10", "group": "OH₂", "length_ang": 3.104, "bond_order": 0.04, "charge": -0.73, "hydrogen_bonds_accepted": 1, "angle_from_the_leaving_atom": 73}], "other_changing_bonds": [{"atoms": "O5–H15", "length_ang": 1.481, "bond_order": 0.2}, {"atoms": "O8–H15", "length_ang": 1.046, "bond_order": 0.62}], "other_imaginary_modes_counted_as_real_per_cm": ["21i"]}, {"point": "intermediate 3", "what": "an adduct", "molecules": "Ge₂H₆O₂Cl₄ + 2 H₂O", "free_energy_at_25_C_kJ_per_mol": {"ωB97M-V": 22.8, "PBE0-D3(BJ)": 36.3, "r²SCAN-D4": 31.8, "LC-ωPBE-D3(BJ)": 32.1, "ωB97M-V in C-PCM": 20.3}, "energy_without_thermal_terms_by_ωB97M-V_kJ_per_mol": -42.8, "centre": "Ge2", "centre's_charge": 1.14, "centre's_neighbours": [{"atoms": "Ge2–O5", "group": "OH(Ge), which leaves", "length_ang": 1.981, "bond_order": 0.44, "charge": -0.76, "hydrogen_bonds_accepted": 0}, {"atoms": "Ge2–Cl1", "group": "Cl", "length_ang": 2.284, "bond_order": 0.69, "charge": -0.43, "hydrogen_bonds_accepted": 0, "angle_from_the_leaving_atom": 174}, {"atoms": "Ge2–Cl3", "group": "Cl", "length_ang": 2.276, "bond_order": 0.69, "charge": -0.42, "hydrogen_bonds_accepted": 0, "angle_from_the_leaving_atom": 91}, {"atoms": "Ge2–Cl4", "group": "Cl", "length_ang": 2.281, "bond_order": 0.68, "charge": -0.43, "hydrogen_bonds_accepted": 0, "angle_from_the_leaving_atom": 87}, {"atoms": "Ge2–Cl7", "group": "Cl", "length_ang": 2.307, "bond_order": 0.65, "charge": -0.43, "hydrogen_bonds_accepted": 0, "angle_from_the_leaving_atom": 87}, {"atoms": "Ge2–O9", "group": "OH₂", "length_ang": 2.041, "bond_order": 0.4, "charge": -0.68, "hydrogen_bonds_accepted": 0, "angle_from_the_leaving_atom": 86}]}, {"point": "saddle 5", "what": "Between the two ends of its descents, Ge2–O5 breaks, H14 moves from O9 to O8 and H16 moves from O8 to O10.", "unstable_mode_per_cm": "448i", "that_mode_mostly_changes": ["O10–H16", "O8–H16"], "free_energy_at_25_C_kJ_per_mol": {"ωB97M-V": 52.0, "PBE0-D3(BJ)": 54.6, "r²SCAN-D4": 48.6, "LC-ωPBE-D3(BJ)": 57.1, "ωB97M-V in C-PCM": 51.8}, "energy_without_thermal_terms_by_ωB97M-V_kJ_per_mol": -3.6, "centre": "Ge2", "centre's_charge": 1.13, "centre's_neighbours": [{"atoms": "Ge2–O5", "group": "OH(Ge), which leaves", "length_ang": 2.96, "bond_order": 0.06, "charge": -0.8, "hydrogen_bonds_accepted": 1}, {"atoms": "Ge2–Cl1", "group": "Cl", "length_ang": 2.263, "bond_order": 0.73, "charge": -0.37, "hydrogen_bonds_accepted": 0, "angle_from_the_leaving_atom": 79}, {"atoms": "Ge2–Cl3", "group": "Cl", "length_ang": 2.213, "bond_order": 0.78, "charge": -0.38, "hydrogen_bonds_accepted": 0, "angle_from_the_leaving_atom": 176}, {"atoms": "Ge2–Cl4", "group": "Cl", "length_ang": 2.322, "bond_order": 0.65, "charge": -0.45, "hydrogen_bonds_accepted": 0, "angle_from_the_leaving_atom": 78}, {"atoms": "Ge2–Cl7", "group": "Cl", "length_ang": 2.275, "bond_order": 0.69, "charge": -0.43, "hydrogen_bonds_accepted": 0, "angle_from_the_leaving_atom": 84}, {"atoms": "Ge2–O9", "group": "OH", "length_ang": 1.844, "bond_order": 0.65, "charge": -0.81, "hydrogen_bonds_accepted": 1, "angle_from_the_leaving_atom": 76}], "other_changing_bonds": [{"atoms": "O8–H16", "length_ang": 1.186, "bond_order": 0.44}, {"atoms": "O9–H14", "length_ang": 1.571, "bond_order": 0.16}, {"atoms": "O10–H16", "length_ang": 1.23, "bond_order": 0.4}]}, "the products' complex"], "barrier_at_25_C_kJ_per_mol": {"ωB97M-V": 54.6, "PBE0-D3(BJ)": 59.0, "r²SCAN-D4": 55.2, "LC-ωPBE-D3(BJ)": 60.9, "ωB97M-V in C-PCM": 52.1}}, "net_reaction": {"about": "That bond's reaction with the neutral reagent, between separate molecules in the continuum with no explicit water, each at 1 mol/L but for water, which is pure. Against eight measured equilibria, ωB97M-V's net reactions are 28 kJ/mol (109%) too favourable for the four in which HF replaces a borate's OH, and 6 (47%) off on average for the rest.", "smiles": "Cl + [Cl][Ge]([Cl])([Cl])[O][GeH3] >> [Cl][Ge]([Cl])([Cl])[Cl] + [OH][GeH3]", "free_energy_at_25_C_kJ_per_mol": {"ωB97M-V": -12.1, "PBE0-D3(BJ)": -17.4, "r²SCAN-D4": -12.8, "LC-ωPBE-D3(BJ)": -9.8, "CCSD(T)": -9.9, "ωB97M-V in C-PCM": -9.8}, "energy_without_thermal_terms_by_ωB97M-V_kJ_per_mol": -12.4}, "other_saddles_or_held_points": {"about": "These are the structures' own B3LYP-D4 energies, with no thermal terms, above the reactants' complex. None is on the paths above.", "list": [{"between": ["an adduct", "an adduct"], "is_a_saddle": true, "energy_kJ_per_mol": 26.0, "changing_bonds_ang": ["O–H 1.16", "O–H 1.26"]}, {"between": ["the reactants' complex", "an adduct"], "is_a_saddle": true, "energy_kJ_per_mol": 26.1, "changing_bonds_ang": ["Ge–O 2.74"]}, {"between": ["an adduct", "an adduct"], "is_a_saddle": true, "energy_kJ_per_mol": 29.4, "changing_bonds_ang": ["O–H 1.28", "O–H 1.14"]}, {"between": ["an adduct", "an adduct"], "is_a_saddle": true, "energy_kJ_per_mol": 50.6, "changing_bonds_ang": ["Ge–Cl 3.06"]}]}, "starts_in_the_search": 10074, "series": ["Ge–OGeH₃, with OH or Cl on the centre, in which what changes is the number of Cl groups on the centre", "GeCl₃–OGeH₃ with each etchant"], "structures_ang": {"the separate cluster": ["Cl 2.172 -1.576 -2.072", "Ge 1.094 -0.013 -1.060", "Cl 0.075 1.172 -2.548", "Cl 2.530 1.259 -0.071", "O -0.002 -0.765 0.053", "Ge -1.266 -0.111 1.235", "H -1.821 -1.402 1.841", "H -0.504 0.769 2.233", "H -2.279 0.668 0.389"], "the reactants' complex": ["Cl -0.635 2.110 -2.799", "Ge 0.078 2.268 -0.775", "Cl 0.962 4.212 -0.507", "Cl -1.591 2.059 0.557", "O 1.235 1.000 -0.441", "Ge 3.104 1.019 -0.461", "Cl -3.633 -1.839 1.517", "O -0.674 -1.504 2.323", "O 0.178 -1.394 -0.069", "O -2.122 -1.478 -1.151", "H 3.413 -0.467 -0.285", "H 3.510 1.899 0.723", "H 3.493 1.598 -1.824", "H -1.647 -1.637 2.160", "H -0.090 -1.450 0.931", "H -0.384 -2.291 2.812", "H 0.605 -0.499 -0.219", "H -2.383 -0.640 -1.564", "H -2.698 -1.564 -0.344", "H -0.724 -1.401 -0.581"], "saddle 1": ["Cl 2.671 2.154 2.569", "Ge 1.922 0.249 1.854", "Cl 3.279 -0.873 0.585", "Cl 2.176 -0.940 3.715", "O 0.199 0.001 1.630", "Ge -1.178 1.213 1.383", "Cl 1.552 1.767 -0.587", "O -1.867 0.270 -2.994", "O -0.299 -2.115 -0.063", "O 0.341 -0.573 -1.981", "H -0.648 2.604 1.736", "H -2.219 0.699 2.388", "H -1.635 1.056 -0.068", "H 0.772 0.229 -1.531", "H -2.474 0.503 -2.271", "H -2.333 -0.414 -3.503", "H -0.145 -1.485 0.681", "H 0.323 -2.846 0.080", "H 0.101 -1.248 -1.230", "H -0.540 -0.250 -2.394"], "intermediate 1": ["Cl 2.535 1.955 -2.310", "Ge 1.419 0.915 -0.730", "Cl 2.825 -0.956 -0.838", "Cl 2.077 1.274 1.349", "O 0.038 -0.140 -1.181", "Ge -1.283 0.188 -2.436", "Cl -0.085 2.750 -0.508", "O -0.861 -1.256 0.964", "O -1.515 1.017 1.980", "O 1.322 -2.309 1.820", "H -0.708 1.196 -3.435", "H -2.503 0.706 -1.668", "H -1.501 -1.206 -3.036", "H -1.192 1.648 1.305", "H -0.532 -0.908 0.064", "H -0.031 -1.663 1.408", "H -2.478 1.144 2.001", "H -1.138 -0.403 1.460", "H 1.666 -1.956 2.656", "H 1.946 -1.996 1.135"], "saddle 2": ["Cl -2.665 -0.252 -0.296", "Ge -1.727 1.300 0.958", "Cl -3.796 2.067 1.654", "Cl -1.162 0.839 3.049", "O -0.008 0.636 0.389", "Ge 1.642 1.125 1.118", "Cl -1.253 3.266 0.059", "O 0.219 0.303 -2.000", "O 0.112 -2.272 0.603", "O 0.370 -2.272 -2.109", "H 1.439 2.480 1.798", "H 2.543 1.188 -0.120", "H 2.008 -0.003 2.084", "H 0.102 0.488 -0.839", "H 0.287 -0.708 -2.130", "H 1.063 0.688 -2.291", "H 0.935 -2.471 1.075", "H 0.030 -1.298 0.645", "H 0.273 -2.422 -1.133", "H -0.410 -2.682 -2.515"], "intermediate 2": ["Cl 3.043 1.274 0.659", "Ge 2.286 -0.121 -0.861", "Cl 4.148 0.124 -2.162", "Cl 0.941 0.593 -2.435", "O 0.658 -0.292 0.311", "Ge 0.632 -0.675 2.164", "Cl 2.582 -2.287 -0.642", "O -2.883 0.610 -1.213", "O -1.094 2.132 0.222", "O -1.273 -1.520 -0.817", "H 1.980 -1.334 2.451", "H 0.439 0.690 2.822", "H -0.570 -1.613 2.276", "H -1.680 -2.132 -0.185", "H -3.731 0.588 -0.744", "H -2.320 1.245 -0.705", "H -0.390 1.459 0.261", "H -0.704 2.871 -0.271", "H -1.951 -0.806 -0.973", "H -0.111 -0.805 -0.158"], "saddle 3": ["Cl 0.756 0.615 -2.428", "Ge 2.429 -0.267 -1.417", "Cl 4.029 -0.171 -2.893", "Cl 2.216 -2.371 -1.046", "O 0.400 -0.330 0.518", "Ge 0.686 -0.913 2.230", "Cl 3.208 0.877 0.226", "O -2.698 1.140 -1.140", "O -0.703 2.157 0.457", "O -1.769 -1.411 -0.719", "H 1.873 -1.887 2.191", "H 1.012 0.355 3.029", "H -0.611 -1.594 2.692", "H -2.352 -1.878 -0.102", "H -3.557 1.351 -0.745", "H -2.030 1.604 -0.574", "H -0.213 1.296 0.497", "H -0.104 2.772 0.007", "H -2.210 -0.540 -0.882", "H -0.363 -0.806 0.098"], "the products' complex": ["Cl -1.378 -2.057 0.327", "Ge -1.231 -0.744 2.092", "Cl -2.507 -1.331 3.783", "Cl -3.043 0.584 1.188", "O 0.976 0.358 -1.541", "Ge 1.384 -1.375 -2.177", "Cl 0.607 -1.840 2.889", "O 2.000 0.968 0.690", "O -0.287 0.796 2.152", "O -1.481 1.088 -1.615", "H 0.059 -1.828 -2.786", "H 1.827 -2.134 -0.928", "H 2.500 -1.111 -3.188", "H 1.224 0.937 1.304", "H -0.009 0.641 -1.545", "H 2.321 1.882 0.717", "H -0.848 1.536 1.859", "H 1.409 0.631 -0.637", "H -1.972 0.963 -0.776", "H -1.550 2.037 -1.808"], "saddle 4": ["Cl -3.037 0.176 -0.841", "Ge -0.953 1.022 -1.424", "Cl -1.700 3.059 -0.799", "Cl -1.270 0.907 -3.608", "O -0.174 -0.545 -0.913", "Ge -0.876 -2.256 -0.976", "Cl 1.173 1.922 -1.522", "O 2.109 -0.747 0.139", "O 1.755 0.331 2.344", "O -0.724 1.077 1.670", "H 0.412 -3.091 -1.018", "H -1.700 -2.381 -2.259", "H -1.678 -2.491 0.308", "H -1.082 1.944 1.919", "H 1.191 -0.610 -0.343", "H 2.029 -0.270 1.093", "H 2.791 -0.283 -0.379", "H 2.318 1.109 2.489", "H -1.417 0.444 1.915", "H 0.832 0.683 2.206"], "intermediate 3": ["Cl -1.530 -0.627 -3.713", "Ge -0.331 -0.663 -1.769", "Cl 0.627 -2.691 -2.155", "Cl -2.072 -1.518 -0.567", "O 0.655 -0.502 -0.058", "Ge 2.474 -0.252 0.342", "Cl 1.412 0.500 -2.735", "O -0.613 -0.547 2.286", "O -1.112 1.171 -1.331", "O -1.436 1.819 1.132", "H 2.746 1.239 0.150", "H 3.226 -1.176 -0.609", "H 2.504 -0.699 1.807", "H -1.230 1.024 1.675", "H -0.575 1.881 -1.724", "H 0.112 -0.611 0.776", "H -1.239 1.414 -0.339", "H -1.261 -1.244 2.478", "H 0.007 -0.549 3.033", "H -2.364 2.032 1.321"], "saddle 5": ["Cl -1.868 -2.529 -0.886", "Ge -1.862 -0.904 0.689", "Cl -3.517 -1.559 2.005", "Cl -3.096 0.431 -0.756", "O 0.235 0.102 -1.141", "Ge 0.623 -0.736 -2.741", "Cl -0.124 -1.936 1.733", "O 1.044 1.387 2.323", "O -1.288 0.653 1.494", "O 2.271 0.657 0.380", "H -0.684 -0.840 -3.532", "H 1.195 -2.082 -2.295", "H 1.663 0.150 -3.447", "H 0.109 1.075 2.075", "H 1.311 0.901 3.122", "H 1.711 1.049 1.403", "H -1.779 1.416 1.145", "H -0.233 0.940 -1.291", "H 2.777 1.384 -0.021", "H 1.512 0.441 -0.259"]}, "run_times": ["search by a learned potential (OrbMol-v2) plus a model of solvation, 2 runs (11 to 20 atoms): 124 to 1,556 s each on 16 vCPUs (AMD EPYC, Intel Xeon).", "convergence of saddles, with the descents to their ends, by B3LYP-D4 in C-PCM water, in PySCF, 10 runs (20 atoms): 322 to 955 s each on 8 vCPUs (AMD EPYC, Intel Xeon).", "relaxation of the lowest candidates by B3LYP-D4 in C-PCM water, in PySCF, 6 runs (20 atoms): 42 to 524 s each on 8 vCPUs (AMD EPYC).", "vibrations by B3LYP-D4 in C-PCM water, in PySCF, 11 runs (9 to 20 atoms): 152 to 946 s each on 16 vCPUs (AMD EPYC, Intel Xeon).", "def2-TZVPD single points in PySCF, in four functionals in SMD water, and in ωB97M-V also in C-PCM and a vacuum, 16 runs (2 to 20 atoms): 9 to 964 s each on 4 vCPUs (AMD EPYC, Intel Xeon).", "search by a learned potential (OrbMol-v2) plus a model of solvation, 4 runs (2 to 9 atoms): 9 to 203 s each on 4 vCPUs (AMD EPYC).", "relaxation of the lowest candidates by B3LYP-D4 in C-PCM water, in PySCF, 5 runs (2 to 11 atoms): 16 to 324 s each on 4 vCPUs (AMD EPYC).", "vibrations by B3LYP-D4 in C-PCM water, in PySCF, 4 runs (2 to 11 atoms): 7 to 170 s each on 4 vCPUs (AMD EPYC)."]}